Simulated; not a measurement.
{"material": "ZrO2 with La on 6.25% of the cation sites and Nb on 6.25% of the cation sites, as a (001) film at +2% biaxial strain", "wanted": "its permittivity, stiffness and piezoelectric constants", "series": ["Fluorite oxides with 2 La on cation sites and 2 Nb on cation sites, in a cell of 32 formula units, as a (001) film at +2% strain: the host changes", "ZrO2 with 2 X on cation sites and 2 Nb on cation sites, in a cell of 32 formula units, as a (001) film at +2% strain: the element X changes", "ZrO2 with 2 La on cation sites and 2 Nb on cation sites, in a cell of 32 formula units, as a (001) film: the strain changes"], "method": "Plane-wave PAW DFT in our DFT code, at 0 K, in a neutral periodic cell of 32 formula units, Zr28La2Nb2O64, with a smooth cutoff centred at 570 eV (510 in HSE06). Structures were searched with the learned potential PET-MAD, and relaxed on the forces of r²SCAN+rVV10. The cations are in one fixed quasi-random arrangement. The search for the tetragonal phase leans against forms in which Hf and Zr lose their eighth bond, so such a form can lie lower. The film is a bulk cell with no surfaces, whose plane is held at this strain from the same composition's stress-free polar phase (positive is tensile). It can stretch and shear out of that plane. The other phases are clamped to that plane, each in the lowest of the orientations that fit it best. One that wasn't found may last in an orientation that fits less well. Values in r²SCAN, PBEsol and LDA are each relaxed again in that functional, on its own lattice. Gaps are between the last filled and the first empty level on four k-points that include Γ, after a search for lower electronic states, and HSE06's are on the r²SCAN+rVV10 structures. Optical permittivities and Born charges are by perturbation theory, on k-points that our DFT code refines. The ions' harmonic response, the stiffness and the Berry phases are by finite differences on the k-point (¼, ¼, ¼).", "definitions": "Permittivities are relative and at fixed strain, stiffnesses are at fixed field, and piezoelectric constants are the proper ones. All are those of one domain, with no part from moving walls, hopping defects or a change of phase. Axes 1, 2 and 3 are x, y and z, which lie along or near each cell's a, b and c. In the polar phase a is the long axis, and c points along the polarisation as counted from the fluorite structure. The tetragonal phase has a cell like the fluorite's, and its fourfold axis is that of its largest shift, which is usually a. d33f is along the normal of the film, with the plane across it clamped. A mean is a third of the trace. Stiffnesses are the slopes of the stress in the strained state, and C13 is that of σ3. The effective polar frequency is that at which one vibration with all the Born charges' strength would give the ions' part of the permittivity. The shifts are means along axis 3, for a field or a strain along it, and linearity is tested only there. Coordinations are Hoppe's effective ones.", "known_errors": ["Mean errors of r²SCAN+rVV10 against measurements at room temperature, with marks that were set beforehand: monoclinic and polar fluorites' static permittivity, 17% on 4 values (mark 25%); bulk yttria-stabilised zirconia's static permittivity, 21% on 4 values (mark 20%) and 44% on 1 change with doping, which misses; doped tetragonal and cubic films' static permittivity, 41% on 6 values (mark 25%), which misses; yttria-stabilised zirconia's optical permittivity, 9% on 1 value (mark 10%).", "For HfO2 and its alloys alone, the sizes were off by these amounts: static permittivity −31 to +145% (8 values).", "For ZrO2 and its alloys alone, the sizes were off by these amounts: static permittivity −11 to +27% (6 values); optical permittivity +9% (1 value).", "Laboratories differ by up to about half on these permittivities. Stiffnesses, piezoelectric constants, strained films and uncompensated vacancies weren't checked against measurements.", "Against denser k-meshes, in one or two doped cells, the semilocal permittivities, stiffnesses and e33 moved by 0.2% at most, and the shears' e by under 2%, but the one k-point splits tetragonal HfO2's two equal principal values by up to 6%.", "In 16 polar cells VASP, along our DFT code's patterns of shifts, differed on average by 2.9% in the ions' part of ε33, 3.7% in e33 and 0.6% in C33.", "In 3 doped hafnias, the standard deviation between two or three quasi-random arrangements was 0 to 2% in the monoclinic phase's mean static permittivity, 1 to 5% in the polar one's, 18 to 39% in the tetragonal one's and 7 to 43% in e33.", "In 5 doped zirconias, the standard deviation between two or three quasi-random arrangements was 0 to 1% in the monoclinic phase's mean static permittivity, 1 to 10% in the polar one's, 2 to 7% in the tetragonal one's and 3 to 32% in e33."], "doubts": ["Some of these results are doubtful; see the notes after them."], "phases": {"polar orthorhombic (Pca2₁)": {"mean_static_permittivity": {"r²SCAN+rVV10": 31.1, "r²SCAN": 33.3, "PBEsol": 32.5, "LDA": 29.5}, "static_permittivity_normal_to_the_film": {"r²SCAN+rVV10": 33.8, "r²SCAN": 38.0, "PBEsol": 34.1, "LDA": 30.4}, "static_permittivity_11_22_33": {"r²SCAN+rVV10": [23.3, 36.0, 33.8], "r²SCAN": [23.0, 38.9, 38.0], "PBEsol": [25.1, 38.4, 34.1], "LDA": [24.3, 33.8, 30.4]}, "mean_optical_permittivity": {"r²SCAN+rVV10": 5.09, "r²SCAN": 5.03, "PBEsol": 5.56, "LDA": 5.57}, "e33_C_per_m2": {"r²SCAN+rVV10": -2.68, "r²SCAN": -2.88, "PBEsol": -2.47, "LDA": -2.57}, "e31_C_per_m2": {"r²SCAN+rVV10": -3.97, "r²SCAN": -5.15, "PBEsol": -3.62, "LDA": -2.68}, "e32_C_per_m2": {"r²SCAN+rVV10": -2.57, "r²SCAN": -3.0, "PBEsol": -2.38, "LDA": -2.07}, "e15_C_per_m2": {"r²SCAN+rVV10": -0.65, "r²SCAN": -0.79, "PBEsol": -0.65, "LDA": -0.49}, "e24_C_per_m2": {"r²SCAN+rVV10": 0.57, "r²SCAN": 0.47, "PBEsol": 0.61, "LDA": 0.67}, "d33f_pm_per_V": {"r²SCAN+rVV10": -8.43, "r²SCAN": -11.76, "PBEsol": -7.98, "LDA": -8.2}, "C11_C22_C33_GPa": {"r²SCAN+rVV10": [177, 330, 322], "r²SCAN": [89, 306, 316], "PBEsol": [188, 323, 314], "LDA": [268, 352, 321]}, "C23_C13_C12_GPa": {"r²SCAN+rVV10": [101, 48, 45], "r²SCAN": [89, 16, 4], "PBEsol": [102, 57, 54], "LDA": [113, 84, 92]}, "C44_C55_C66_GPa": {"r²SCAN+rVV10": [74, 53, 85], "r²SCAN": [66, 28, 71], "PBEsol": [70, 51, 82], "LDA": [78, 68, 98]}, "gap_eV": {"r²SCAN+rVV10": 3.6, "r²SCAN": 3.65, "PBEsol": 3.18, "LDA": 3.14, "HSE06": 4.69}, "lattice_constants_A": {"r²SCAN+rVV10": [5.399, 5.199, 5.061], "r²SCAN": [5.418, 5.211, 5.083], "PBEsol": [5.383, 5.188, 5.045], "LDA": [5.335, 5.153, 4.996]}, "what_explains_them_in_r²SCAN+rVV10": {"angles_deg": [89.5, 89.8, 90.0], "volume_per_cation_site_A3": 35.51, "density_g_per_cm3": 5.906, "by_element": {"La": {"coordination": 6.9, "bond_A": 2.399, "bader_charge_e": 2.16, "mean_born_charge_e": 4.33, "shift_against_O_pm_per_MV_per_cm": 1.45, "shift_against_O_pm_per_percent_of_strain": -2.74}, "Zr": {"coordination": 6.4, "bond_A": 2.153, "bader_charge_e": 2.69, "mean_born_charge_e": 5.39, "shift_against_O_pm_per_MV_per_cm": 1.26, "shift_against_O_pm_per_percent_of_strain": -1.73}, "Nb": {"coordination": 5.6, "bond_A": 2.019, "bader_charge_e": 2.86, "mean_born_charge_e": 6.22, "shift_against_O_pm_per_MV_per_cm": 1.36, "shift_against_O_pm_per_percent_of_strain": -2.06}, "O": {"coordination": 3.2, "bond_A": 2.148, "bader_charge_e": -1.33, "mean_born_charge_e": -2.69}}, "mean_stress_in_the_plane_GPa": 7.0, "anions'_mean_polar_shift_A": 0.243, "effective_polar_frequency_per_cm": 264, "ions'_part_of_the_permittivity_33": {"linear": 28.8, "between fields of ±1 MV/cm": 28.9}, "with_the_ions_clamped": {"e33_C_per_m2": 0.6, "C33_GPa": 400}, "ions'_part_of_e33_C_per_m2": {"linear": -3.28, "between strains of ±0.5%": -3.28}}}, "tetragonal (P4₂/nmc)": {"not_found": "It relaxed to a structure nearer to the monoclinic phase. It ended 0.14 Å rms from the pure monoclinic phase, with 0 atoms over 0.7 Å from its sites, and 15% of the way to the tetragonal phase."}, "monoclinic (P2₁/c)": {"orientation": "It has its long axis (when stress-free) in the film's plane and its twofold axis in the film's plane.", "mean_static_permittivity": {"r²SCAN+rVV10": 22.1, "r²SCAN": 22.7, "PBEsol": 22.7, "LDA": 21.3}, "static_permittivity_normal_to_the_film": {"r²SCAN+rVV10": 25.7, "r²SCAN": 26.3, "PBEsol": 26.2, "LDA": 24.5}, "static_permittivity's_principal_values": {"r²SCAN+rVV10": [17.7, 22.2, 26.4], "r²SCAN": [18.1, 22.8, 27.3], "PBEsol": [18.5, 22.9, 26.6], "LDA": [17.5, 21.5, 24.8]}, "mean_optical_permittivity": {"r²SCAN+rVV10": 4.92, "r²SCAN": 4.9, "PBEsol": 5.36, "LDA": 5.36}, "gap_eV": {"r²SCAN+rVV10": 3.5, "r²SCAN": 3.53, "PBEsol": 3.06, "LDA": 3.05, "HSE06": 4.57}, "lattice_constants_A": {"r²SCAN+rVV10": [5.399, 5.199, 5.179], "r²SCAN": [5.418, 5.211, 5.191], "PBEsol": [5.383, 5.188, 5.173], "LDA": [5.335, 5.153, 5.135]}, "what_explains_them_in_r²SCAN+rVV10": {"angles_deg": [90.6, 99.0, 90.0], "volume_per_cation_site_A3": 35.9, "density_g_per_cm3": 5.842, "by_element": {"La": {"coordination": 6.7, "bond_A": 2.359, "bader_charge_e": 2.15, "mean_born_charge_e": 4.34, "shift_against_O_pm_per_MV_per_cm": 0.89}, "Zr": {"coordination": 6.6, "bond_A": 2.141, "bader_charge_e": 2.68, "mean_born_charge_e": 5.33, "shift_against_O_pm_per_MV_per_cm": 0.78}, "Nb": {"coordination": 6.0, "bond_A": 2.028, "bader_charge_e": 2.87, "mean_born_charge_e": 6.31, "shift_against_O_pm_per_MV_per_cm": 1.06}, "O": {"coordination": 3.3, "bond_A": 2.141, "bader_charge_e": -1.33, "mean_born_charge_e": -2.67}}, "mean_stress_in_the_plane_GPa": 0.2, "effective_polar_frequency_per_cm": 324, "ions'_part_of_the_permittivity_33": {"linear": 20.7, "between fields of ±1 MV/cm": 20.7}}}}, "changes": {"from": "ZrO2 with La on 6.25% of the cation sites and Nb on 6.25% of the cation sites, as a (001) film at 0% biaxial strain", "the polar phase's static permittivity normal to the film": {"r²SCAN+rVV10": 3.3, "r²SCAN": 6.1, "PBEsol": 2.9, "LDA": 1.4, "methods_agree_on_the_sign": "yes"}, "the polar phase's e33, in C/m²": {"r²SCAN+rVV10": -0.7, "r²SCAN": -1.08, "PBEsol": -0.66, "LDA": -0.53, "methods_agree_on_the_sign": "yes"}, "the polar phase's d33 with its plane clamped, in pm/V": {"r²SCAN+rVV10": -2.65, "r²SCAN": -6.64, "PBEsol": -2.61, "LDA": -2.27, "methods_agree_on_the_sign": "yes"}}, "r²SCAN+rVV10_structure_of_the_polar_phase": {"cell_A": [[10.798, 0.0, 0.0], [0.0, 10.399, 0.0], [0.03, 0.085, 10.121]], "fractional_positions": {"La": "0.9939 0.9984 0.9973; 0.4936 0.5014 0.5007", "Zr": "0.9849 0.9924 0.4980; 0.0132 0.7526 0.7463; 0.0114 0.7548 0.2501; 0.9877 0.4929 0.9992; 0.9859 0.4922 0.5000; 0.0166 0.2567 0.7433; 0.0167 0.2603 0.2546; 0.7630 0.9934 0.7508; 0.7628 0.9922 0.2511; 0.7382 0.7588 0.0054; 0.7343 0.7636 0.5040; 0.7661 0.4927 0.2470; 0.7299 0.2580 0.9995; 0.7369 0.2512 0.4970; 0.4844 0.9923 0.0005; 0.4871 0.9942 0.5046; 0.5101 0.7607 0.7541; 0.5158 0.7602 0.2472; 0.4874 0.4933 0.9997; 0.5106 0.2537 0.7517; 0.2631 0.9882 0.7499; 0.2615 0.9921 0.2488; 0.2348 0.7497 0.9967; 0.2311 0.7582 0.4962; 0.2623 0.4887 0.7519; 0.2643 0.4948 0.2500; 0.2343 0.2576 0.0026; 0.2383 0.2565 0.5016", "Nb": "0.7668 0.4933 0.7506; 0.5131 0.2547 0.2500", "O": "0.8550 0.8498 0.8669; 0.8875 0.8593 0.6233; 0.8593 0.8629 0.3770; 0.8758 0.8460 0.1308; 0.9296 0.5858 0.8182; 0.8130 0.5909 0.5861; 0.9262 0.5952 0.3291; 0.8194 0.5916 0.0751; 0.8489 0.3680 0.8730; 0.8938 0.3615 0.6254; 0.8587 0.3619 0.3763; 0.8932 0.3624 0.1250; 0.9165 0.1053 0.8067; 0.8164 0.0913 0.5680; 0.9304 0.0960 0.3237; 0.8064 0.1023 0.0831; 0.6107 0.8811 0.8776; 0.6379 0.9069 0.6241; 0.6099 0.8878 0.3764; 0.6373 0.8944 0.1245; 0.6861 0.6345 0.8278; 0.5762 0.6826 0.5867; 0.6749 0.6454 0.3369; 0.5719 0.6569 0.0752; 0.6043 0.3861 0.8736; 0.6571 0.3844 0.6345; 0.6116 0.3696 0.3617; 0.6395 0.3912 0.1221; 0.6703 0.1470 0.8361; 0.5665 0.1614 0.5757; 0.6748 0.1496 0.3259; 0.5597 0.1612 0.0857; 0.3618 0.8595 0.8787; 0.3903 0.8639 0.6297; 0.3585 0.8700 0.3784; 0.3938 0.8620 0.1265; 0.4327 0.5942 0.8236; 0.3073 0.6047 0.5858; 0.4187 0.6069 0.3087; 0.3188 0.5883 0.0683; 0.3586 0.3625 0.8815; 0.3787 0.3475 0.6332; 0.3580 0.3536 0.3678; 0.3982 0.3558 0.1296; 0.4264 0.0931 0.8273; 0.3196 0.0914 0.5745; 0.4357 0.1064 0.3232; 0.3174 0.0911 0.0751; 0.1219 0.8736 0.8628; 0.1375 0.8904 0.6191; 0.1050 0.8893 0.3714; 0.1497 0.8764 0.1300; 0.1731 0.6418 0.8312; 0.0613 0.6579 0.5726; 0.1751 0.6530 0.3278; 0.0643 0.6558 0.0747; 0.1067 0.3815 0.8759; 0.1390 0.3915 0.6244; 0.1107 0.3906 0.3770; 0.1439 0.4004 0.1236; 0.1736 0.1446 0.8345; 0.0705 0.1558 0.5742; 0.1826 0.1519 0.3300; 0.0783 0.1745 0.0893"}}, "notes_on_the_results": {"doubts": ["The polar phase's softest strain has a modulus of 49 GPa in r²SCAN+rVV10, 24 GPa in r²SCAN, 47 GPa in PBEsol and 64 GPa in LDA, so the constants d that involve it are uncertain."]}, "run_times": ["one phase's search with PET-MAD, and its r²SCAN+rVV10 relaxations in our DFT code, 6 runs (96 atoms): 194 to 355 s each on 8 vCPUs (AMD EPYC).", "one phase's r²SCAN+rVV10 relaxations in our DFT code as a clamped film, with starts and steps from PET-MAD, 3 runs (96 atoms): 162 to 317 s each on 8 vCPUs (AMD EPYC, Intel Xeon).", "r²SCAN+rVV10 relaxations and responses to fields and strains, for 2 phases, in our DFT code (96 atoms): 1,883 s on 16 vCPUs (AMD EPYC).", "the phases relaxed again in r²SCAN, in our DFT code, with steps from PET-MAD (96 atoms): 382 s on 8 vCPUs (Intel Xeon).", "r²SCAN relaxations and responses to fields and strains, for 2 phases, in our DFT code (96 atoms): 1,784 s on 16 vCPUs (Intel Xeon 6975P-C).", "the phases relaxed again in PBEsol, in our DFT code, with steps from PET-MAD (96 atoms): 154 s on 8 vCPUs (Intel Xeon).", "PBEsol relaxations and responses to fields and strains, for 2 phases, in our DFT code (96 atoms): 1,081 s on 16 vCPUs (Intel Xeon 6975P-C).", "the phases relaxed again in LDA, in our DFT code, with steps from PET-MAD (96 atoms): 180 s on 8 vCPUs (AMD EPYC).", "LDA relaxations and responses to fields and strains, for 2 phases, in our DFT code (96 atoms): 588 s on 16 vCPUs (AMD EPYC).", "HSE06 single points in our DFT code, with a search for lower electronic states (96 atoms): 20 s on one H100."]}